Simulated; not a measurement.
{"film": "CoAl", "face": "CoAl(110)", "precursor": "CoCp(CO)2", "co_reactants": ["AlI3", "H2"], "abbreviations": {"CpH": "cyclopentadiene, C5H6", "Cp": "cyclopentadienyl, C5H5"}, "about": "A calculated cycle of thermal atomic layer deposition (ALD), in growth on one face of the film itself, so it says nothing of nucleation on another material. Its values are calculated, and use a measurement only where they say so. The precursor and the process may never have been tried, and volatility wasn't calculated. * marks an adsorbed species, (g) a gas and (s) a solid. Formulas show which atoms are joined, and no multiple bonds.", "caveat": "In rev-vdW-DF2's tests of this slab with Cl, CO and an adatom, a finer k-mesh than the energies' moved an energy of adsorption by up to 0.02 eV (0.8%), a wider cell (where the site was the same) by 0.006 eV (0.3%), and more held layers by 0.04 eV (1.9%), where the percentages are of those energies' mean size. The clean slab has no moment in rev-vdW-DF2, but r²SCAN+rVV10 has a magnetic state that is 41 meV an atom lower, which isn't used.", "series": ["Thermal ALD on CoAl(110) with AlI3 and then H2, in which the metal's precursor changes", "Thermal ALD on CoAl(110) from CoCp(CO)2, in which the co-reactant changes", "Thermal ALD from CoCp(CO)2 and AlI3 and then H2, in which the film or its face changes"], "conditions": "CoCp(CO)2 at 10 Pa for 2 s, then AlI3 at 100 Pa for 10 s, then H2 at 100 Pa for 10 s, each followed by 5 s in vacuum. Single AlI3 units are in equilibrium with larger molecules, which are taken to land as such units with no barrier.", "method": {"slab": "The slab was cut from the crystal at rev-vdW-DF2's lattice (a = 2.839 Å), and is 6.2 Å thick, with its lowest 50% of atoms held and Al and Co outermost. It's the face that NiAl and RhAl have lowest in rev-vdW-DF2, and its surface energy is 5% above that of CoAl's own lowest, (210), at the middle of the film's range of chemical potentials.", "dft": "Plane-wave PAW DFT in our DFT code. Each adsorbed fragment and each step was calculated alone on a slab about 11 to 14 Å wide. Learned potentials proposed poses and paths, and rev-vdW-DF2 gave the structures and the adsorbates' harmonic vibrations. r²SCAN+rVV10, optB88-vdW and RPBE are single points on those. optB88-vdW is close kin to rev-vdW-DF2, so their agreement shows little. RPBE has no dispersion, and can leave a molecule unbound on those structures, which acts as a false barrier to its landing, so its kinetics means little for bulky precursors. r²SCAN+rVV10 would make this slab a magnet, so for states with a moment it ran without spin, and rev-vdW-DF2's change with spin was added. ", "network": "The steps were listed by rule: the loss of each ligand, the scissions of small fragments, chosen transfers of H and of ligands, and the ways to volatile products. A step outside that list may be faster. A metal complex or silane that any of our cycles doses is taken only in the pose in which it lands, even where a step makes it on the face. Some have a form that is lower by 0.2 to about 2 eV, so such a step can be far too slow. A larger ligand breaks down only by the one or two routes that a rough search with the learned potential PET-MAD found easiest, and takes H in one order. That choice matters: for one Ru precursor, adding other cycles' carbon fragments cut the growth 7 to 600 times, and the precursor's own deposition thousands of times. The co-reactant by itself runs on all this cycle's steps, which depend on the precursor's ligands, so its own deposit, and whether growth counts as self-limited, can differ greatly between cycles on one face.", "rates": "Harmonic transition-state theory, on the adsorbates' own modes less a saddle's lowest, with those under 50 cm⁻¹ raised to that, and ideal gases with their full entropy. There's no tunnelling, and equivalent paths count once. Diffusion and a molecule's landing in its adsorbed state are assumed to have no barrier. An atom joins or leaves a solid, with no barrier, as a bare adatom. On a flat face a lone one usually lies well above the solid, so the last ligand may leave more easily at a real step or island. A metal atom can also do so with one of the face's O, as at a kink, and in a further run with one halogen. Either can give etching, which may or may not be real. Where DFT's layers of a compound film's own elements, or of Al or Zn, gather into islands, atoms also pass straight between those and the solids, which can speed etching as well as growth, though a step's values are a lone adatom's. Other atoms first have to leave theirs.", "simulation": "Our own mean-field rate equations, with 15 sites a nm² and nothing fitted to measurements, ran from the clean face for up to 100 cycles. Residues can go on building up for thousands, so even a growth that isn't marked as still changing may later fall, or stop. By-products never return, one with a metal, Si or B but no C or H leaves no faster than its vapour pressure in that functional allows (where it isn't also a reactant, and the calculated solids and 100 Pa of O2 can make it up; RPBE's is often many powers of ten above the others', and can give false etching), and the face keeps its structure. In a cycle, residues stay on top and block the face, and a solid that their chemical potentials favour is only noted. The precursor was also run by itself, on the steps that all its cycles on this face share, and once more with its metal's carbides, nitrides, oxides and phosphides free to grow and one atomic layer of the film within reach. Any carbon of its own can also become graphite, with no barrier, in a third such run, and in no other. In those three its own O, and its N except on a nitride, are crowded as its other fragments are. No other solid has a surface of its own, so the model can miss the growth of an oxide that ends a real window. The cycles ended sooner only where they repeated exactly, or were very slow to integrate. Any others are marked as still changing if their deposit varied by over 5% plus 0.005 atoms a nm² in the last 30, unless they swing. A swing's mean can depend on the time steps. The metal and each calculated compound of the film's two elements can grow, with no barrier to nucleation or to mixing, though a bare metal atom reaches a compound only through its pure solid, and one atomic layer of the earlier film can react in each cycle, or in the whole of a reactant's run by itself. Many windows rest on that depth. Bare foreign adatoms that are under 1e-20 a site name no solid, unless the face also holds islands of them, or bare carbon chains.", "crowding": "A fragment's binding weakens as in DFT's layers of it, or of one with the same two or more atoms other than H, and steeply beyond the densest, which a small cell can make too sharp for a large ligand. Any other, and NH3, is raised by the layer's spreading pressure times its van der Waals footprint, and if it's volatile by at most its binding. Any attraction in DFT's layers is left out, unless single atoms gather into islands. A gas with a calculated vapour pressure counts as volatile above 1e-4 Pa, a sharp switch that can itself start or stop the growth. Only this cycle's own layers lend their curves, so another cycle on this face may crowd the same fragment differently. A molecule that may lie on top of the layer takes almost no room, so one that evaporates slowly can pile up past a layer. A metal complex's saddle is raised as its reactants are, and any other by the mean of its two sides. There are no hydrogen bonds between unlike species, so NH3 and H2O are hindered too much. In 5678 of our rev-vdW-DF2 calculations of a fragment or a saddle in a layer of another, made after this rule was chosen, the mean rise was 0.52 eV, and 0.80 eV by this rule, whose mean error was 0.50 eV (77% of the rises' mean size). 40% of those layers were of O, CO, Cl or F, and 75% on pure metals. A full layer can jam, since a step's products need their whole size in it, which can give a false lack of growth. Growth can be very sensitive to those sizes: making one residue 7% smaller cut one cycle's a hundredfold, and giving fragments that differ only in H their own sizes, in place of one, moved some onsets by over 200 K, in several functionals alike. The model also assumes that H crowds only H, that bare metal atoms crowd only each other, that a co-reactant's own O, N, halogen, Si, B, Al or Zn species crowd only each other (but for O beside a halide or oxide precursor), and that all the rest crowd each other. In DFT's layers those groups do crowd each other. The assumption stands in for a real layer's defects and for reactions on top of it, so the groups' amounts can add up to more than a real face holds. One further run has a single group. Where a layer was calculated in two cells, and its lone fragment binds more strongly in the wider one than in the narrower, that gain counts as part of the crowding here, also for the fragments that take its curve, and so isn't in the printed steps."}, "checks_against_measurements": ["This model missed our pass mark against published processes (70% of each outcome right, and temperatures within 50 K, better than guessing their median and 75% in order). So did an earlier version, whose cases guided its changes. It ran at its own doses, on flat faces, and is fitted to no case, but wasn't built blind to any. Growth counted, self-limited or not, at any temperature that the paper tried, unless one foreign solid stayed favoured. The figures are rev-vdW-DF2's. Its new cases are too few for a pass. Of 6 processes that grew the metal, it grew it in 3, but all of those are just old cases with one more dose. In 6 that grew an oxide or a nitride, it grew no metal, but nothing else either. For 7 precursors, its temperatures of decomposition were a mean 219 K from the published ones (42% of the absolute temperature; +162 K with its sign), or 120 K (23%; +40 K) if their carbon can become graphite, against 85 K for guessing their median. Many of the published ones are only upper bounds, and one is disputed. On the old cases, which are no test of the changes, it grew the metal in 19 of the 24 that did (RPBE in 4, and rev-vdW-DF2 in 2 if every adsorbate crowds every other), and wrongly in 3 of the 11 that didn't. It was off by 78 K (16%; +58 K) in 18 lowest reported temperatures of growth, against 47 K for guessing, and by 267 K (50%; +255 K) in 8 of decomposition, or 126 K (24%; +37 K) with graphite, against 86 K. Temperatures outside 50 to 650 °C count as those ends, and without graphite 9 of the 15 precursors didn't decompose below 650 °C. Most of the processes that grew the metal burn the ligands of Ru, Rh or Ir, and none confirms the model's growth from a chloride, or of a silicide or an aluminide.", "Against the tabulated enthalpies of 26 whole reactions of 12 precursors (halides, carbonyls and RuO₄), for each molecule of precursor, the mean absolute error was 1.57 eV (47% of the mean size) in rev-vdW-DF2, 1.59 (47%) in r²SCAN+rVV10, 1.94 (57%) in optB88-vdW and 1.76 (52%) in RPBE. Every one was too far uphill in every method, so the methods' spread doesn't show this error. VASP repeated three of them in all but RPBE, and was a further 0.05 to 0.36 eV uphill (2% to 13% of the error). In rev-vdW-DF2, 93 differences between them of over 0.3 eV (5.1 on average) were 15% off, and 95% had the right sign. So rev-vdW-DF2 missed our pass mark (0.5 eV and 15%). For 3 that burn two precursors' ligands, the mean absolute error was 5.53 eV (8.9% of the mean size) in rev-vdW-DF2, 4.46 (7.1%) in r²SCAN+rVV10, 5.67 (9.1%) in optB88-vdW and 4.88 (7.8%) in RPBE. So rev-vdW-DF2 missed our pass mark (the same).", "Against 15 barriers of small molecules on Ru, Rh, Ir and NiAl, derived from measurements (three are those of functionals that match molecular beams, one of them RPBE), the mean absolute error was 0.41 eV (46% of the mean size) in rev-vdW-DF2, 0.50 (55%) in r²SCAN+rVV10, 0.35 (39%) in optB88-vdW and 0.16 (18%) in RPBE. On average rev-vdW-DF2 put the 7 from the gas 0.56 eV (77%) too low, the 5 splittings on the surface 0.29 eV (31%) too low and the 3 recombinations 0.28 eV (22%) too high. In rev-vdW-DF2, 29 differences between them of over 0.2 eV (0.87 on average) were 58% off, and 86% had the right sign. So rev-vdW-DF2 missed our pass mark (0.2 eV and 25%, with differences under 50% off and 85% right in sign). RPBE met it. Trends between faces are barely tested. No measured case had a halogen, a precursor or a large ligand, or was on Mo or a silicide.", "Against 9 binding energies of H, O and small molecules on Ru, Rh and Ir, derived from measurements, the mean absolute error was 0.33 eV (29% of the mean size) in rev-vdW-DF2, 0.49 (43%) in r²SCAN+rVV10, 0.33 (29%) in optB88-vdW and 0.29 (25%) in RPBE. In rev-vdW-DF2, all of them were too strong. RPBE's error is mostly that of NH₃ and two alkanes, which it binds too weakly or not at all. In rev-vdW-DF2, 7 differences between them of over 0.2 eV (0.61 on average) were 25% off, and 100% had the right sign. So rev-vdW-DF2 missed our pass mark (0.2 eV and 25%, with differences under 50% off and 85% right in sign). Trends between faces are barely tested. No measured case had a halogen, a precursor or a large ligand, or was on Mo or a compound."], "this_network": {"fragments": 83, "steps": {"with a saddle": 108, "with no saddle on their lowest proposed path": 5, "with an estimated top": 4, "dropped, since a fragment of theirs falls apart by itself": 1}, "layers": 15}, "how_steps_are_given": "Each functional's list is the reaction energy and the barrier (electronic, in eV), and log10 of the rate constant per second at 200, 300 and 400 °C. All are for the bare face, and count from reactants that lie apart, so crowding changes them. A rate is the constant times each reactant's coverage, and a landing's is for one site at its dose's pressure. The bonds and the prefactor are rev-vdW-DF2's, and the prefactor goes with the electronic barrier at 300 °C. The lists of fastest steps rank only scissions, chosen transfers and desorption, and not additions or most other reverse steps, which may be faster.", "cycle": {"simulation": "rev-vdW-DF2's at 375 °C", "outcome": "self-limited growth, with solid C favoured", "its last cycle's balance for each Co atom, to two figures, without traces but with side reactions, which an endless supply of gas can make huge": "CoCp(CO)2(g) + AlI3(g) + 2.6 H2(g) → CoAl(s) + 0.77 CH3CHCH2(g) + 1.3 C2H4(g) + 2 CO(g) + 1.5 I2(g) + 0.1 CH4(g)", "doubt": "For its gases to leave at 375 °C, the model's crowding has to weaken their binding: I2's by at least 2.2 eV. On a real face they may stay, or react in another way.", "route": "One closed route along that cycle's net flows, for one unit of CoAl. Others run beside it, so its net reaction needn't be the balance.", "net": {"reaction": "CoCp(CO)2(g) + AlI3(g) + 5/2 H2(g) → CoAl(s) + CH3CHCH2(g) + C2H4(g) + 2 CO(g) + 3/2 I2(g)", "electronic energy, and free energy at 200, 300 and 400 °C with each gas at 1 bar, in eV": {"rev-vdW-DF2": [2.47, 1.82, 1.62, 1.44], "r²SCAN+rVV10": [2.61, 1.96, 1.77, 1.59], "optB88-vdW": [2.48, 1.82, 1.63, 1.45], "RPBE": [2.12, 1.46, 1.27, 1.09]}, "agreement": "The functionals agree on the sign at 300 °C, where they differ by up to 0.50 eV, or 32% of its mean size.", "by_other_methods": {"about": "Enthalpy at 298 K, partly from measurement. The gases and the solid's free atoms are in each method, in Gaussians, with rev-vdW-DF2's vibrations. The atoms condense by their elements' measured enthalpies of sublimation (CRC Handbook, 2000), and a compound forms from its elements in rev-vdW-DF2. It has no spin–orbit coupling, whose lowering of a heavy atom would put deposition further downhill. No rate or simulation uses it. Against the tabulated enthalpies of 12 reductions of gaseous halides and oxides by H₂, the mean absolute error was 0.46 eV (20% of the mean size) in ωB97M-V, 0.55 (23%) in ωB97M(2) and 0.35 (15%) in CCSD(T). So ωB97M-V missed our pass mark (0.5 eV and 15%). On the 26 reactions by which the slabs' methods were checked, the mean absolute error was 0.72 eV (21% of the mean size) in ωB97M-V, 0.85 (25%) in ωB97M(2) and 0.32 (9.4%) in CCSD(T). On the 3 that burn ligands, the mean absolute error was 1.68 eV (2.7% of the mean size) in ωB97M-V, 1.68 (2.7%) in ωB97M(2) and 0.32 (2.1%) in CCSD(T) (on the 1 that gave a value). No scored case had Rh or Ir. The double hybrid ωB97M(2) can break down on Ni and Co complexes: it gives 4.0 eV for Ni(CO)4 → Ni + 4 CO, over twice CCSD(T)'s 1.9. No scored case had Co.", "enthalpy_at_25_°C_eV": {"ωB97M-V": 1.05, "ωB97M(2)": 4.25}}}, "doses": [{"dose": "CoCp(CO)2", "sum": "CoCp(CO)2(g) → Co(s) + CCHCHCC* + 2 CO(g) + 3/2 H2(g)", "steps": [{"step": "CoCp(CO)2(g) → CoCp(CO)2*", "rev-vdW-DF2": [-2.89, 0.0, 3.8, 3.7, 3.7], "r²SCAN+rVV10": [-3.22, 0.0, 3.8, 3.7, 3.7], "optB88-vdW": [-2.83, 0.0, 3.8, 3.7, 3.7], "RPBE": [-1.26, 0.0, 3.8, 3.7, 3.7]}, {"step": "CoCp(CO)2* → CoCp(CO)* + CO*", "rev-vdW-DF2": [-0.75, 0.03, 11.9, 11.9, 12.0], "r²SCAN+rVV10": [-0.96, 0.0, 12.3, 12.2, 12.2], "optB88-vdW": [-0.72, 0.02, 12.0, 12.0, 12.1], "RPBE": [-0.81, 0.04, 11.8, 11.9, 11.9], "bonds_at_the_saddle": "Co–C 2.32 Å", "log10_prefactor": 12.2}, {"step": "CoCp(CO)* → Co(Cp)* + CO*", "rev-vdW-DF2": [-0.31, 0.22, 11.0, 11.5, 11.8], "r²SCAN+rVV10": [-0.21, 0.28, 10.3, 10.9, 11.3], "optB88-vdW": [-0.36, 0.17, 11.5, 11.8, 12.1], "RPBE": [-0.76, 0.0, 13.0, 13.1, 13.1], "bonds_at_the_saddle": "Co–C 2.48 Å", "log10_prefactor": 13.4}, {"step": "Co(Cp)* → Co(cyclo[CCHCHCHCH])* + H*", "rev-vdW-DF2": [0.32, 1.04, 2.7, 4.3, 5.5], "r²SCAN+rVV10": [0.18, 1.01, 3.0, 4.6, 5.7], "optB88-vdW": [0.46, 1.2, 0.9, 2.9, 4.3], "RPBE": [0.63, 1.37, -0.8, 1.5, 3.0], "bonds_at_the_saddle": "C–H 1.55 Å", "log10_prefactor": 13.5}, {"step": "Co(cyclo[CCHCHCHCH])* → Co* + cyclo[CCHCHCHCH]*", "rev-vdW-DF2": [0.59, 0.78, 5.4, 6.8, 7.7], "r²SCAN+rVV10": [1.8, 3.8, 5.2], "optB88-vdW": [0.52, 0.71, 6.2, 7.4, 8.3], "RPBE": [0.69, 0.83, 4.8, 6.3, 7.4], "bonds_at_the_saddle": "Co–C 2.81 Å", "log10_prefactor": 13.6}, {"step": "cyclo[CCHCHCHCH]* → cyclo[CCCHCHCH]* + H*", "rev-vdW-DF2": [-0.44, 0.43, 9.9, 10.5, 10.9], "r²SCAN+rVV10": [-0.65, 0.28, 11.4, 11.8, 12.0], "optB88-vdW": [-0.42, 0.46, 9.5, 10.2, 10.7], "RPBE": [-0.54, 0.31, 11.1, 11.5, 11.8], "bonds_at_the_saddle": "C–H 1.50 Å", "log10_prefactor": 14.3}, {"step": "cyclo[CCCHCHCH]* → CCHCHCHC*", "rev-vdW-DF2": [-1.17, 0.49, 8.0, 8.8, 9.5], "r²SCAN+rVV10": [-1.2, 0.56, 7.2, 8.2, 8.9], "optB88-vdW": [0.48, 8.1, 8.9, 9.5], "RPBE": [-1.21, 0.55, 7.4, 8.3, 9.0], "bonds_at_the_saddle": "C–C 2.10 Å", "log10_prefactor": 13.2}, {"step": "CCHCHCHC* → CCHCHCC* + H*", "rev-vdW-DF2": [0.36, 1.83, -4.7, -1.6, 0.6], "r²SCAN+rVV10": [0.25, 1.78, -4.2, -1.1, 1.0], "optB88-vdW": [0.44, 1.93, -5.7, -2.4, -0.1], "RPBE": [0.56, 2.08, -7.3, -3.7, -1.2], "bonds_at_the_saddle": "C–H 1.55 Å", "log10_prefactor": 14.5}, {"step": "CO* → CO(g)", "times": "2", "rev-vdW-DF2": [2.3, 2.3, -7.9, -3.8, -0.9], "r²SCAN+rVV10": [2.53, 2.53, -10.3, -5.8, -2.6], "optB88-vdW": [2.23, 2.23, -7.1, -3.2, -0.4], "RPBE": [1.9, 1.9, -3.6, -0.3, 2.1], "log10_prefactor": 16.4}, {"step": "2 H* → H2*, with no saddle by assumption", "times": "3/2", "note": "Many starts of H2* fell apart as they relaxed on the learned potential PET-MAD, so the simulation lets it split and rejoin with no saddle, beside any path that has one. DFT didn't test that.", "reaction_energy_eV": {"rev-vdW-DF2": 1.43, "r²SCAN+rVV10": 1.67, "optB88-vdW": 1.3, "RPBE": 1.2}}, {"step": "H2* → H2(g)", "times": "3/2", "rev-vdW-DF2": [0.04, 0.04, 11.6, 11.5, 11.4], "r²SCAN+rVV10": [0.04, 0.04, 11.7, 11.6, 11.5], "optB88-vdW": [0.05, 0.05, 11.5, 11.4, 11.3], "RPBE": [0.0, 0.0, 12.1, 11.9, 11.8], "log10_prefactor": 11.9}, {"step": "Co* → Co(s)", "note": "r²SCAN+rVV10's energy is left out, since the adatom's borrowed change with spin wouldn't cancel against the solid's own. That functional's simulation still uses it.", "reaction_energy_eV": {"rev-vdW-DF2": -0.96, "optB88-vdW": -0.91, "RPBE": -0.7}}]}, {"dose": "AlI3", "sum": "Co(s) + AlI3(g) → CoAl(s) + 3/2 I2(g)", "steps": [{"step": "AlI3(g) → AlI3*", "rev-vdW-DF2": [-3.56, 0.0, 4.6, 4.6, 4.5], "r²SCAN+rVV10": [-3.9, 0.0, 4.4, 4.6, 4.5], "optB88-vdW": [-3.36, 0.0, 4.6, 4.6, 4.5], "RPBE": [-2.09, 0.0, 4.6, 4.6, 4.5]}, {"step": "AlI3* → AlI* + 2 I*, with no saddle by assumption", "note": "Many starts of AlI3* fell apart as they relaxed on the learned potential PET-MAD, so the simulation lets it split and rejoin with no saddle, beside any path that has one. DFT didn't test that.", "reaction_energy_eV": {"rev-vdW-DF2": -0.66, "r²SCAN+rVV10": -0.79, "optB88-vdW": -0.67, "RPBE": -0.8}}, {"step": "AlI* → Al* + I*", "rev-vdW-DF2": [-0.15, 0.39, 8.2, 8.9, 9.4], "r²SCAN+rVV10": [-0.18, 0.5, 7.0, 7.9, 8.6], "optB88-vdW": [-0.06, 0.44, 7.6, 8.4, 9.0], "RPBE": [0.27, 0.79, 3.9, 5.3, 6.4], "bonds_at_the_saddle": "Al–I 3.96 Å", "log10_prefactor": 12.3}, {"step": "Co(s) + Al* → CoAl(s)", "reaction_energy_eV": {"rev-vdW-DF2": -0.65, "r²SCAN+rVV10": -0.53, "optB88-vdW": -0.62, "RPBE": -0.77}}, {"step": "2 I* → I2(g)", "times": "3/2", "note": "No minimum was found for I2*, whose pieces stand for it.", "rev-vdW-DF2": [4.36, 4.36, -30.1, -22.2, -16.6], "r²SCAN+rVV10": [4.88, 4.88, -35.6, -26.7, -20.4], "optB88-vdW": [4.25, 4.25, -28.9, -21.2, -15.7], "RPBE": [3.38, 3.38, -19.7, -13.5, -9.3], "log10_prefactor": 16.2}]}, {"dose": "H2", "sum": "CCHCHCC* + 4 H2(g) → CH3CHCH2(g) + C2H4(g)", "steps": [{"step": "CCHCHCC* → CHCC* + CHC*", "rev-vdW-DF2": [1.02, 1.66, -4.3, -1.4, 0.7], "r²SCAN+rVV10": [0.87, 1.53, -3.0, -0.3, 1.7], "optB88-vdW": [1.03, 1.71, -5.0, -1.9, 0.3], "RPBE": [1.35, 1.89, -6.9, -3.5, -1.1], "bonds_at_the_saddle": "C–C 2.17 Å", "log10_prefactor": 13.2}, {"step": "H2(g) → H2*", "times": "4", "rev-vdW-DF2": [-0.04, 0.0, 5.8, 5.7, 5.7], "r²SCAN+rVV10": [-0.04, 0.0, 5.8, 5.7, 5.7], "optB88-vdW": [-0.05, 0.0, 5.8, 5.7, 5.7], "RPBE": [0.0, 0.0, 5.8, 5.7, 5.7]}, {"step": "H2* → 2 H*, with no saddle by assumption", "times": "4", "note": "Many starts of H2* fell apart as they relaxed on the learned potential PET-MAD, so the simulation lets it split and rejoin with no saddle, beside any path that has one. DFT didn't test that.", "reaction_energy_eV": {"rev-vdW-DF2": -1.43, "r²SCAN+rVV10": -1.67, "optB88-vdW": -1.3, "RPBE": -1.2}}, {"step": "CHCC* + H* → CH2CC*", "rev-vdW-DF2": [-0.03, 0.8, 4.1, 5.7, 6.7], "r²SCAN+rVV10": [0.09, 0.86, 3.5, 5.1, 6.3], "optB88-vdW": [-0.1, 0.85, 3.6, 5.2, 6.3], "RPBE": [-0.39, 0.74, 4.8, 6.2, 7.2], "bonds_at_the_saddle": "C–H 1.62 Å", "log10_prefactor": 12.7}, {"step": "CH2CC* + H* → CH3CC*", "rev-vdW-DF2": [-0.12, 0.87, 3.2, 4.8, 5.9], "r²SCAN+rVV10": [-0.1, 0.9, 2.9, 4.5, 5.7], "optB88-vdW": [-0.16, 0.89, 3.1, 4.7, 5.8], "RPBE": [-0.19, 0.97, 2.2, 4.0, 5.2], "bonds_at_the_saddle": "C–H 1.59 Å", "log10_prefactor": 12.5}, {"step": "CH3CC* + H* → CH3CCH*", "rev-vdW-DF2": [-0.12, 0.87, 3.9, 5.5, 6.7], "r²SCAN+rVV10": [-0.15, 0.93, 3.2, 5.0, 6.2], "optB88-vdW": [-0.15, 0.88, 3.7, 5.4, 6.5], "RPBE": [-0.07, 0.88, 3.8, 5.5, 6.6], "bonds_at_the_saddle": "C–H 1.55 Å", "log10_prefactor": 13.2}, {"step": "CH3CCH* + H* → CH3CHCH*", "rev-vdW-DF2": [0.77, 1.32, -1.3, 1.2, 2.9], "r²SCAN+rVV10": [0.97, 1.51, -3.3, -0.5, 1.5], "optB88-vdW": [0.71, 1.29, -1.0, 1.5, 3.2], "RPBE": [0.61, 1.29, -1.0, 1.4, 3.1], "bonds_at_the_saddle": "C–H 1.51 Å", "log10_prefactor": 12.8}, {"step": "CH3CHCH* + H* → CH3CHCH2*", "rev-vdW-DF2": [0.23, 0.5, 7.5, 8.5, 9.1], "r²SCAN+rVV10": [0.25, 0.52, 7.3, 8.3, 9.0], "optB88-vdW": [0.21, 0.52, 7.3, 8.3, 9.0], "RPBE": [0.21, 0.52, 7.3, 8.3, 9.1], "bonds_at_the_saddle": "C–H 1.68 Å", "log10_prefactor": 12.9}, {"step": "CH3CHCH2* → CH3CHCH2(g)", "rev-vdW-DF2": [1.39, 1.39, 3.3, 5.8, 7.6], "r²SCAN+rVV10": [1.67, 1.67, 0.3, 3.4, 5.5], "optB88-vdW": [1.25, 1.25, 4.8, 7.0, 8.6], "RPBE": [0.44, 0.44, 13.0, 13.1, 13.1], "log10_prefactor": 18.0}, {"step": "CHC* + H* → CH2C*", "rev-vdW-DF2": [0.02, 0.92, 3.8, 5.5, 6.7], "r²SCAN+rVV10": [0.06, 0.96, 3.3, 5.1, 6.4], "optB88-vdW": [0.0, 0.95, 3.4, 5.2, 6.5], "RPBE": [-0.16, 0.81, 4.9, 6.4, 7.5], "bonds_at_the_saddle": "C–H 1.48 Å", "log10_prefactor": 13.6}, {"step": "CH2C* + H* → CH2CH*", "rev-vdW-DF2": [0.51, 0.88, 3.4, 5.1, 6.2], "r²SCAN+rVV10": [0.62, 1.01, 2.1, 4.0, 5.3], "optB88-vdW": [0.47, 0.86, 3.6, 5.2, 6.4], "RPBE": [0.46, 0.91, 3.1, 4.8, 6.0], "bonds_at_the_saddle": "C–H 1.58 Å", "log10_prefactor": 12.8}, {"step": "CH2CH* + H* → C2H4*", "rev-vdW-DF2": [0.2, 0.5, 7.4, 8.4, 9.1], "r²SCAN+rVV10": [0.22, 0.52, 7.3, 8.3, 9.0], "optB88-vdW": [0.18, 0.52, 7.3, 8.3, 9.0], "RPBE": [0.16, 0.51, 7.4, 8.3, 9.0], "bonds_at_the_saddle": "C–H 1.70 Å", "log10_prefactor": 12.8}, {"step": "C2H4* → C2H4(g)", "rev-vdW-DF2": [1.4, 1.4, 2.4, 5.0, 6.7], "r²SCAN+rVV10": [1.69, 1.69, -0.7, 2.4, 4.5], "optB88-vdW": [1.25, 1.25, 4.0, 6.3, 7.8], "RPBE": [0.61, 0.61, 10.8, 11.9, 12.6], "log10_prefactor": 17.2}]}]}, "competing_reactions": {"fastest_steps_of_each_reactant_and_ligand": {"CoCp(CO)2*": [{"step": "CoCp(CO)2* → Co(cyclo[CCHCHCHCH])(CO)2* + H*", "rev-vdW-DF2": [-0.42, 0.25, 12.1, 12.2, 12.3], "r²SCAN+rVV10": [-0.61, 0.08, 13.0, 13.1, 13.1], "optB88-vdW": [-0.24, 0.45, 10.0, 10.4, 10.8], "RPBE": [-0.07, 0.6, 8.3, 9.1, 9.6], "bonds_at_the_saddle": "C–H 1.53 Å", "log10_prefactor": 14.4}, {"step": "CoCp(CO)2* → CoCp(CO)* + CO*", "values": "as above"}, {"step": "CoCp(CO)2* → Co(CO)2* + (Cp)*", "note": "Its top is the highest of several saddles. In DFT further bonds parted beyond its top.", "rev-vdW-DF2": [0.04, 0.75, 5.2, 6.5, 7.4], "r²SCAN+rVV10": [0.0, 0.72, 5.6, 6.8, 7.6], "optB88-vdW": [0.19, 0.85, 4.2, 5.7, 6.7], "RPBE": [0.23, 2.8, 4.5, 5.7], "bonds_at_the_saddle": "Co–C 4.26 Å", "log10_prefactor": 13.1}, {"step": "CoCp(CO)2* → CoCp(CO)2(g)", "rev-vdW-DF2": [2.89, 2.89, -11.8, -6.5, -2.9], "r²SCAN+rVV10": [3.22, 3.22, -15.3, -9.4, -5.3], "optB88-vdW": [2.83, 2.83, -11.1, -6.0, -2.4], "RPBE": [1.26, 1.26, 5.6, 7.8, 9.3], "log10_prefactor": 18.9}], "AlI3*": [{"step": "AlI3* → AlI* + 2 I*, with no saddle by assumption", "values": "as above"}, {"step": "AlI3* → AlI2* + I*", "rev-vdW-DF2": [-0.5, 0.13, 11.1, 11.3, 11.5], "r²SCAN+rVV10": [-0.61, 0.19, 10.4, 10.7, 11.0], "optB88-vdW": [-0.5, 0.08, 11.5, 11.7, 11.8], "RPBE": [-0.59, 0.11, 11.2, 11.4, 11.6], "bonds_at_the_saddle": "Al–I 3.51 Å", "log10_prefactor": 12.4}, {"step": "AlI3* → AlI3(g)", "rev-vdW-DF2": [3.56, 3.56, -19.5, -13.1, -8.7], "r²SCAN+rVV10": [3.9, 3.9, -23.2, -16.2, -11.2], "optB88-vdW": [3.36, 3.36, -17.4, -11.4, -7.2], "RPBE": [2.09, 2.09, -3.9, -0.3, 2.3], "log10_prefactor": 18.1}], "H2*": [{"step": "H2* → H2(g)", "values": "as above"}, {"step": "H2* → 2 H*", "rev-vdW-DF2": [-1.43, 0.07, 10.5, 10.5, 10.6], "r²SCAN+rVV10": [-1.67, 0.01, 11.1, 11.1, 11.1], "optB88-vdW": [-1.3, 0.08, 10.3, 10.4, 10.5], "RPBE": [-1.2, 0.15, 9.6, 9.8, 10.0], "bonds_at_the_saddle": "H–H 0.76 Å", "log10_prefactor": 11.1}], "(Cp)*": [{"step": "(Cp)* → cyclo[CCHCHCHCH]* + H*", "rev-vdW-DF2": [0.2, 0.78, 6.6, 7.9, 8.8], "r²SCAN+rVV10": [0.3, 0.87, 5.7, 7.1, 8.1], "optB88-vdW": [0.15, 0.74, 7.0, 8.2, 9.1], "RPBE": [0.2, 0.66, 7.9, 8.9, 9.7], "bonds_at_the_saddle": "C–H 1.69 Å", "log10_prefactor": 14.7}], "CO*": [{"step": "CO* → CO(g)", "values": "as above"}, {"step": "CO* → C* + O*", "rev-vdW-DF2": [0.25, 1.95, -8.1, -4.6, -2.2], "r²SCAN+rVV10": [0.12, 2.02, -9.0, -5.3, -2.8], "optB88-vdW": [0.19, 1.94, -8.1, -4.6, -2.2], "RPBE": [0.82, 2.34, -12.3, -8.1, -5.1], "bonds_at_the_saddle": "C–O 1.75 Å", "log10_prefactor": 12.5}]}, "the_precursor_alone": {"about": "One dose and purge of the precursor on the clean face at 400 °C, in rev-vdW-DF2's simulation.", "gases_given_off_less_taken_up_per_nm2": {"CO(g)": 8.9, "H2(g)": 6.6, "CoCp(CO)2(g)": -4.4}, "left_on_each_nm2": {"CCHCHCC*": 4.4, "Co*": 0.3}, "one_of_its_routes": "CoCp(CO)2(g) → Co(s) + CCHCHCC* + 2 CO(g) + 3/2 H2(g)", "steps": [{"step": "CoCp(CO)2(g) → CoCp(CO)2*", "values": "as above"}, {"step": "CoCp(CO)2* → CoCp(CO)* + CO*", "values": "as above"}, {"step": "CoCp(CO)* → Co(Cp)* + CO*", "values": "as above"}, {"step": "Co(Cp)* → Co(cyclo[CCHCHCHCH])* + H*", "values": "as above"}, {"step": "Co(cyclo[CCHCHCHCH])* → Co* + cyclo[CCHCHCHCH]*", "values": "as above"}, {"step": "cyclo[CCHCHCHCH]* → cyclo[CCCHCHCH]* + H*", "values": "as above"}, {"step": "cyclo[CCCHCHCH]* → CCHCHCHC*", "values": "as above"}, {"step": "CCHCHCHC* → CCHCHCC* + H*", "values": "as above"}, {"step": "CO* → CO(g)", "times": "2", "values": "as above"}, {"step": "2 H* → H2*, with no saddle by assumption", "times": "3/2", "values": "as above"}, {"step": "H2* → H2(g)", "times": "3/2", "values": "as above"}, {"step": "Co* → Co(s)", "values": "as above"}]}, "by_thermodynamics": {"about": "Each reactant's most favourable overall reaction by itself or with the film, whatever its rate, among the calculated solids and this network's gases, by rev-vdW-DF2's free energy at 300 °C.", "CoCp(CO)2": {"reaction": "4/3 CoAl(s) + CoCp(CO)2(g) → 2/3 Al2O3(s) + 7/3 Co(s) + 23/4 C(s) + 5/4 CH4(g)", "electronic energy, and free energy at 200, 300 and 400 °C with each gas at 1 bar, in eV": {"rev-vdW-DF2": [-8.32, -7.83, -7.73, -7.62], "r²SCAN+rVV10": [-9.39, -8.9, -8.8, -8.69], "optB88-vdW": [-8.74, -8.26, -8.15, -8.04], "RPBE": [-6.09, -5.61, -5.51, -5.4]}, "agreement": "The functionals agree on the sign at 300 °C, where they differ by up to 3.29 eV, or 44% of its mean size."}, "AlI3": "none", "H2": "none"}, "decomposition_in_the_gas": {"method": "Single points in Gaussian bases in our DFT code, on PBE0-D3(BJ) structures, for the single steps that a search with the learned potential OrbMol-v2 found likeliest. Saddles have transition-state theory's rates, and bonds that break without one a ceiling, from rejoining at every collision. The rates are for 10 Pa of the vapour in 100 Pa of N2, and are forward ones alone, so less is lost where the products rejoin. Surfaces, chains and routes of several steps aren't counted, and can be far faster. Against 5 measured rates of silanes' and aluminium alkyls' eliminations at high pressure, the rates were off by a mean factor of 18.1 in ωB97M-V, 19.8 in PBE0-D3(BJ) and 86.0 in r²SCAN-D4. As free-energy barriers, in ωB97M-V, 8 differences between them of over 0.2 eV (0.68 on average) were 29% off, and 100% had the right sign. So ωB97M-V missed our pass mark (tenfold, with differences under 50% off and 85% right in sign). No transition metal's rate was checked, nor the slowing at low pressure. These rates aren't in the simulation.", "CoCp(CO)2": {"fastest_at_400_°C": "CoCp(CO)2 → CoCp(CO) + CO", "doubts": ["Some of these results are doubtful; see the notes after them."], "log10 of a ceiling on the calculated channels' forward rate per second at 200, 300 and 400 °C": {"ωB97M-V": [4.1, 5.4, 6.0], "PBE0-D3(BJ)": [2.8, 4.5, 5.5], "r²SCAN-D4": [-2.6, 1.0, 3.4], "ωB97M(2)": [-14.5, -8.8, -4.8], "CCSD(T)": [-1.1, 2.2, 4.2]}, "notes_on_the_results": {"doubts": ["The fastest channel, CoCp(CO)2 → CoCp(CO) + CO, needs a change of spin, so its real rate may be lower by many powers of ten.", "ωB97M-V's energy of CoCp(CO)2 → CoCp(CO) + CO is 66 kJ/mol below CCSD(T)'s 187 (both electronic), so the main value is unsure.", "The energy of CoCp(CO)2 → CoCp(CO) + CO by ωB97M(2) lies 108 kJ/mol outside the other functionals' 121 to 201 (all electronic). Either side may be wrong."]}}, "AlI3": {"fastest_at_400_°C": "AlI3 → AlI2 + I", "log10 of a ceiling on the calculated channels' forward rate per second at 200, 300 and 400 °C": {"ωB97M-V": [-21.0, -15.3, -11.3], "PBE0-D3(BJ)": [-20.9, -15.2, -11.2], "r²SCAN-D4": [-20.4, -14.8, -10.9], "ωB97M(2)": [-22.0, -16.1, -12.0], "CCSD(T)": [-21.9, -16.1, -12.0]}, "notes_on_the_results": {"doubts": ["The splitting of Al2I6 isn't counted as decomposition. In ωB97M-V, 14.1% of the formula units in 10 Pa are single AlI3 at 100 °C, and 100% at 400 °C. The total lacks their reactions with each other, and the oligomers' own channels."]}}, "H2": {"fastest_at_400_°C": "H2 → 2 H", "log10 of a ceiling on the calculated channels' forward rate per second at 200, 300 and 400 °C": {"ωB97M-V": [-39.8, -31.6, -25.8], "PBE0-D3(BJ)": [-38.0, -30.1, -24.5], "r²SCAN-D4": [-39.4, -31.3, -25.6], "ωB97M(2)": [-39.8, -31.6, -25.8], "CCSD(T)": [-40.2, -31.9, -26.1]}}}}, "simulated_growth": {"about": "Simulated every 25 °C. Growth is the metal's atoms a nm² in the last cycle, and counts from 0.15. It's unlimited, as in chemical vapour deposition, if it's over 30 or if a dose of the precursor by itself still deposits over a quarter as much after 200 to 1,900 s of it, on the shared steps, which lack any traps or routes that this cycle's add. That deposit may then still be changing, by tenfold or more. What one reactant deposits otherwise is named at about that share, and etching is a net loss of the metal. Such rates assume an endless supply of gas. Self-limited growth needn't be saturated, since the cycle may clear the residues that stop a reactant by itself. A window is where growth is self-limited, the metal's share of the deposit is within 9 at.% of the film's, the precursor doesn't go on depositing with its residues, and no foreign solid is named. One is named only if it's favoured at the end of every dose (in unlimited growth, of the precursor's), among the elements and the incomplete set of compounds, nearly all binary, that were calculated. The face also has to hold over one atom a nm² of each of its foreign elements, even if only in whole ligands, so a solid may be favoured within a window too. Of several, the one that gains most for each of its atoms is named, though another may be more stable. Where the cycles swing, and no solid passes that test in all of them, one that passes it in over half of them is named. Wherever growth passed those tests as self-limited, up to five cycles were also run with the precursor's dose 100 times as long, and likewise with that of any co-reactant with Al or Zn. The precursor's part of a deposit is its metal, and that co-reactant's is all the rest. Unless that part was then under 4.5 atoms a nm², or under 7.5 times the usual growth, whole runs followed with the dose 10 and 100 times as long, and one that swings gives its mean. A rise from one length to the next is steep if each usual dose's length adds over 0.15 atoms a nm², and over a quarter of the usual growth. Growth doesn't count as self-limited where that part passes 45 atoms a nm² (80 for the precursor on a metal, with a co-reactant of Si or B, or with one of Al or Zn where the precursor alone deposits under 0.15) with or after a steep rise, even if it then levels off. Where the hundredfold dose gave under 45, but over 13.5 and over 22.5 times the usual growth, a dose 1,000 times as long was run too, which counts only if its own rise is steep. All those runs start from the clean face, which a longer dose can poison sooner, so a rise can be missed. The amounts are given up to 400 °C, and not for the further runs. All four functionals put every checked deposition from a halide, a carbonyl or RuO4 too far uphill, by about half of its enthalpy's mean size, so a lack of growth, or etching, may be false even where they agree.", "doubt": "The precursor's carbon has no sink in the model's main runs, so any that stays shuts the face, and limits the growth by assumption. A lack of deposition by the precursor alone, or a window's upper end, is therefore no sign that it's stable. In the other limit, if its carbon can also become graphite with no barrier, which may be too easy, the precursor alone first goes on depositing at 350 °C in rev-vdW-DF2. Only bare C atoms and chains become graphite, so any other fragments can jam the face, and delay that by over 100 K. At 325 °C in r²SCAN+rVV10; 400 °C in optB88-vdW the cycles don't settle, but swing, and their mean is given. Such swings need the model's uniform layer, and may not be real.", "rev-vdW-DF2": {"outcomes": {"50 to 125 °C": "no growth of CoAl, with solid Al2O3 favoured", "150 to 325 °C": "no growth of CoAl", "350 to 450 °C": "self-limited growth, with solid C favoured", "475 to 650 °C": "self-limited growth"}, "°C": [100, 150, 200, 250, 300, 350, 400], "Co in a cycle": [0.011, 0, 0, 0, 0, 1.1, 1.7], "Al in a cycle": [0, 0, 0.0088, 0, 0, 1.1, 1.7], "Co from the precursor alone, with no sink for its carbon": [0, 0, 0, 0, 0, 0, 0], "Co from the precursor alone, if its residues can form solids, and its carbon graphite, with no barrier": [0, 0, 0, 0, 0, 0.34, 4.4], "earlier_cycles_that_did_grow_where_the_last_doesn't,_if_ten_or_more": {"150 °C": 13}, "C left in broken ligands by its first dose": [12, 12, 15, 22, 22, 22, 22], "at_325_°C_where_the_cycles_give_no_growth": {"left_on_each_nm2": {"I*": 4.2, "CCHCHCHC*": 2.5, "CCHCHCC*": 1.9, "Al*": 1.8}, "most_limiting_step": "CCHCHCC* → CHCC* + CHC*, in the dose and purge of AlI3. Its barrier on the bare face is 1.66 eV. Made ten times faster both ways, it raises the growth a few cycles later from 0.0027 to 0.92, the most of 29 tried that pile up no residue. Over the last 20 of 200 more cycles the mean growth is 0.92 with that haste, and 0.0027 without."}}, "r²SCAN+rVV10": {"outcomes": {"50 to 175 °C": "no growth of CoAl, with solid Al2O3 favoured", "200 to 300 °C": "no growth of CoAl", "325 to 375 °C": "self-limited growth, off the film's composition", "400 °C": "self-limited growth, off the film's composition, with solid C favoured", "425 to 475 °C": "self-limited growth, off the film's composition", "500 to 650 °C": "self-limited growth"}, "°C": [100, 150, 200, 250, 300, 350, 400], "Co in a cycle": [0, 0, 0, 0, 0, 1.9, 3.6], "Al in a cycle": [0, 0, 0, 0, 0, 0.065, 0.24], "Co from the precursor alone, with no sink for its carbon": [0, 0, 0, 0, 0, 0, 0], "Co from the precursor alone, if its residues can form solids, and its carbon graphite, with no barrier": [0, 0, 0, 0, 0, 4.4, 4.5], "where_the_layer_swings_from_cycle_to_cycle_so_that_the_last_ones'_mean_is_given": "325 °C", "C left in broken ligands by its first dose": [12, 11, 12, 15, 22, 22, 22], "at_300_°C_where_the_cycles_give_no_growth": {"left_on_each_nm2": {"I*": 4.4, "CCHCHCHC*": 3.2, "H*": 2.0, "CCHCHCC*": 1.2}, "most_limiting_step": "CCHCHCC* → CHCC* + CHC*, in the dose and purge of AlI3. Its barrier on the bare face is 1.53 eV. Made ten times faster both ways, it raises the growth a few cycles later from 0.00085 to 0.0016, the most of 25 tried that pile up no residue. Over the last 20 of 200 more cycles the mean growth is 0.0016 with that haste, and 0.00085 without."}}, "optB88-vdW": {"outcomes": {"50 to 100 °C": "no growth of CoAl, with solid Al2O3 favoured", "125 °C": "no growth of CoAl, with solid C favoured", "150 to 350 °C": "no growth of CoAl", "375 to 475 °C": "self-limited growth, with solid C favoured", "500 to 575 °C": "self-limited growth", "600 to 650 °C": "self-limited growth, off the film's composition"}, "°C": [100, 150, 200, 250, 300, 350, 400], "Co in a cycle": [0.0069, 0, 0, 0, 0, 0, 1.2], "Al in a cycle": [0, 0, 0, 0.012, 0, 0, 1.2], "Co from the precursor alone, with no sink for its carbon": [0.0071, 0, 0, 0, 0, 0, 0], "Co from the precursor alone, if its residues can form solids, and its carbon graphite, with no barrier": [0.0071, 0, 0, 0, 0, 0, 4.1], "still_changing_in_the_last_cycle": "125 °C", "where_the_layer_swings_from_cycle_to_cycle_so_that_the_last_ones'_mean_is_given": "400 °C", "C left in broken ligands by its first dose": [7.4, 7.3, 19, 22, 22, 22, 22], "at_350_°C_where_the_cycles_give_no_growth": {"left_on_each_nm2": {"I*": 4.3, "CCHCHCHC*": 3.1, "CCHCHCC*": 1.3, "Al*": 0.59}, "most_limiting_step": "CCHCHCC* → CHCC* + CHC*, in the dose and purge of AlI3. Its barrier on the bare face is 1.71 eV. Made ten times faster both ways, it raises the growth a few cycles later from 0.0027 to 0.64, the most of 29 tried that pile up no residue. Over the last 20 of 200 more cycles the mean growth is 0.67 with that haste, and 0.0027 without."}}, "RPBE": {"outcomes": {"50 to 100 °C": "no growth of CoAl, with solid Al2O3 favoured", "125 to 350 °C": "no growth of CoAl", "375 to 400 °C": "self-limited growth", "425 to 450 °C": "self-limited growth, with solid C favoured", "475 °C": "no growth of CoAl, with solid C favoured", "500 °C": "etching, with solid C favoured", "525 to 650 °C": "etching; a dose converts or removes nearly all of the main solid within reach, so the amounts may depend on that assumed depth"}, "°C": [100, 150, 200, 250, 300, 350, 400], "Co in a cycle": [0, 0, 0, 0, 0, 0, 0.7], "Al in a cycle": [0, 0, 0, 0.011, 0, 0, 0.7], "Co from the precursor alone, with no sink for its carbon": [0, 0.015, 0, 0, 0, 0, 0], "Co from the precursor alone, if its residues can form solids, and its carbon graphite, with no barrier": [0, 0.015, 0, 0, 0, 0.048, 0.54], "still_changing_in_the_last_cycle": "125, 175 and 275 °C", "earlier_cycles_that_did_grow_where_the_last_doesn't,_if_ten_or_more": {"225 °C": 10, "325 °C": 11, "350 °C": 11}, "C left in broken ligands by its first dose": [0, 0.24, 8.0, 14, 14, 14, 14], "at_350_°C_where_the_cycles_give_no_growth": {"left_on_each_nm2": {"I*": 4.4, "CCHCHCHC*": 4.3, "CCHCHCC*": 0.096, "Co*": 0.073}, "most_limiting_step": "CCHCHCC* → CHCC* + CHC*, in the dose and purge of AlI3. Its barrier on the bare face is 1.89 eV. Made ten times faster both ways, it raises the growth a few cycles later from 0.0034 to 0.031, the most of 29 tried that pile up no residue. Over the last 20 of 200 more cycles the mean growth is 0.032 with that haste, and 0.0034 without."}}, "rev-vdW-DF2, if every adsorbate crowds every other": {"50 to 225 °C": "no growth of CoAl", "250 to 375 °C": "no growth of CoAl, with solid C favoured", "400 to 450 °C": "self-limited growth, with solid C favoured", "475 to 650 °C": "self-limited growth, off the film's composition"}, "rev-vdW-DF2, if a metal atom can join or leave the film with one halogen, as at a kink": {"50 to 125 °C": "no growth of CoAl, with solid Al2O3 favoured", "150 to 325 °C": "no growth of CoAl", "350 to 450 °C": "self-limited growth, with solid C favoured", "475 to 650 °C": "self-limited growth"}}, "one_simulated_cycle": {"about": "Cycle 42 of rev-vdW-DF2's simulation at 375 °C, on each nm². Only the largest amounts are given.", "doses": [{"dose": "CoCp(CO)2", "gases_given_off_less_taken_up": {"CO(g)": 3.2, "H2(g)": 2.4, "CoCp(CO)2(g)": -1.6}, "left_after_its_purge": {"I*": 4.4, "CCHCHCC*": 2.4, "CCC*": 1.2, "CCHCC*": 1.0, "Co*": 0.21}, "change_in_solids": {"Co(s)": 0.77, "CoAl(s)": 0.63}}, {"dose": "AlI3", "gases_given_off_less_taken_up": {"I2(g)": 2.4, "AlI3(g)": -1.7, "I(g)": 0.068, "AlI(g)": 0.054, "H2(g)": 0.009}, "left_after_its_purge": {"I*": 4.4, "CCHCHCC*": 2.4, "CCC*": 1.2, "CCHCC*": 1.0, "Al*": 0.6}, "change_in_solids": {"CoAl(s)": 0.99, "Co(s)": -0.77}}, {"dose": "H2", "gases_given_off_less_taken_up": {"H2(g)": -6.6, "C2H4(g)": 2.1, "CH3CHCH2(g)": 1.2, "CH4(g)": 0.17, "HI(g)": 0.01}, "left_after_its_purge": {"I*": 4.4, "C*": 1.0, "CCHCC*": 1.0, "CCC*": 0.94, "CCHCHCC*": 0.75, "Al*": 0.61}, "change_in_solids": {}}]}, "simulated_window_up_to_400_°C": {"rev-vdW-DF2": "none", "r²SCAN+rVV10": "none", "optB88-vdW": "none", "RPBE": "375 to 400 °C", "agreement": "The functionals disagree on whether there is one.", "rev-vdW-DF2, if every adsorbate crowds every other": "none", "rev-vdW-DF2, if a metal atom can join or leave the film with one halogen, as at a kink": "none", "what the precursor's own deposition leaves of each window if its carbon can also become graphite with no barrier": {"RPBE": "none"}, "self-limited growth, without the window's other conditions": {"rev-vdW-DF2": "350 to 400 °C", "r²SCAN+rVV10": "325 to 400 °C", "optB88-vdW": "375 to 400 °C", "RPBE": "375 to 400 °C"}}}